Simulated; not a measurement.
{"formula": "CaSiP2", "space_group": "P4_12_12", "property": "refractive index and optical absorption", "method": {"name": "r²SCAN by independent particles, moved to HSE06's gap, without excitons, local fields, phonons or spin–orbit coupling", "program": "dft", "known_error": "In our tests on 54 crystals with direct gaps over 1.2 eV, it missed the refractive index measured below the gap by 3% on average, while Abbe numbers were about a quarter too high, and absorption near the edge was often only half the measured."}, "notes": ["The onsets share the error of HSE06's gap. In our tests on 150 semiconductors to which it gave 1 to 4 eV, HSE06 missed the measured gap by 0.3 eV on average, and was up to about 1 eV too narrow in ionic ones.", "The remaining notes are on the crystal's structure and ground state.", "The gap in r²SCAN is typically 20 to 30% too narrow, by our tests."], "caution": "Some of these results are doubtful; see the notes after them.", "structure": {"cell": {"a": 7.185, "c": 26.24}, "sites": [["Ca", "8b", 0.1229, 0.1544, 0.0689], ["Ca", "8b", 0.1286, 0.3444, 0.6858], ["Si", "8b", 0.1148, 0.627, 0.7943], ["Si", "8b", 0.1157, 0.124, 0.8], ["P", "4a", 0.3653, 0.3653, 0], ["P", "4a", 0.8831, 0.8831, 0], ["P", "8b", 0.0668, 0.8688, 0.8482], ["P", "8b", 0.072, 0.3821, 0.8474], ["P", "8b", 0.1132, 0.6324, 0.4917]], "relaxed_in": "r²SCAN", "starting_structure": "a calculated one from the Materials Project"}, "values": {"refractive_index_at_long_wavelengths": 2.92, "electronic_permittivity": 8.53, "refractive_index_at_589_nm": 3.28, "refractive_index_at_589_nm_by_polarisation": {"across c": 3.29, "along c": 3.26}, "birefringence_at_long_wavelengths": 0.029, "birefringence_at_589_nm": 0.029, "abbe_number": null, "onset_of_direct_absorption_at_1_per_μm_eV": 2.31, "onset_above_band_gap_eV": 0.59, "onset_of_direct_absorption_at_10_per_μm_eV": 2.91, "direct_absorption_at_589_nm_per_μm": 0.26, "efficiency_of_an_ideal_solar_cell_0.5_μm_thick_by_direct_absorption_percent": 13.2}, "ground_state": {"method": "r²SCAN", "program": "dft", "energy_above_hull_meV_per_atom": 14, "magnetic_order": "none"}, "notes_on_the_results": {"notes": ["Every transition is moved up by 0.43 eV, which makes the least direct gap 1.72 eV, as in HSE06. That is also its band gap.", "The transition across r²SCAN's least direct gap, at Γ, is forbidden or nearly so: its Kane energy 2|p|²/m is under 0.01 eV. The first transition at that point whose mean Kane energy is 1 eV or more lies 0.88 eV higher.", "Direct absorption that is under 1 per μm, but can still matter in a thick piece, begins at the least direct gap of 1.72 eV.", "Some polarisation reaches 1 per μm at 2.23 eV, and at 2.34 eV all of them do, a spread of 0.11 eV. By axis, it is first reached at 2.34 eV across c and 2.23 eV along c.", "Up to 9 eV, the mean ε₂, smoothed, has a peak of 17 at 4.8 eV.", "Light of 589 nm lies above the direct gap, so the index there is the real part of a complex one, which we haven't tested and which can change fast with the wavelength. The mean index rises by 0.3486 from 656 to 486 nm, for an Abbe number of 6.5, which doesn't count, since the crystal absorbs at or near those wavelengths.", "Sunlight (AM1.5G) offers 22.0 mA/cm² above the band gap of 1.72 eV, of which a film 500 nm thick on a mirror, with no reflection at its front, absorbs 10.3. With only the radiative loss of a perfect absorber with that gap, a film's efficiency would be 13.2%.", "The remaining notes are on the crystal's structure and ground state.", "An estimate puts this formula's other structure higher. It rests on a stored DFT result in the DFT code's r²SCAN+rVV10, shifted by a fit to the scale of the DFT code's r²SCAN. Only the shift depends on a structure that a learned potential relaxed."]}, "run_times": {"this_property": ["HSE06 single point with band energies (64 atoms, 9 k-points, bands at 6 k-points): 3.2 min on 32 vCPUs (AMD EPYC).", "r²SCAN single point with independent-particle optics, 2 runs (64 atoms, 16 k-points): 57 s (1 k-point for the optics, 169 empty bands) and 40 min (335 empty bands) on 16 vCPUs (AMD EPYC).", "Together these used 13 vCPU-hours."]}}